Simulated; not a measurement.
{"formula": "AgI3O8", "space_group": "Pnc2", "property": "point defect", "of": {"defect": "interstitial Ag"}, "method": {"name": "r²SCAN supercell at one k-point, searched from several starting structures in PBEsol, corrected for its size, and set against HSE06's band edges", "program": "VASP 6.6.1, with our DFT code for the band edges and the permittivity, and pydefect 0.10.1 for the correction"}, "notes": ["Charges from +3 to −1 were calculated, in a supercell of 96 atoms whose images lie 11.6 Å apart. There, at one mean-value k-point, away from Γ, VASP relaxed ten defect structures with PBEsol, and then, with r²SCAN, the best at each charge that the defect held. A relaxation stops, often at its first step in the second functional, once it is predicted to gain under 4 meV more in the first or 8 meV in the second, and that gain is counted. One that runs out of steps may have up to 50 meV left. The size correction (after Kumagai and Oba) uses a static permittivity of 8 to 22 by axis.", "Where Ag has a partly filled d or f shell, its levels are less sure, since r²SCAN misplaces such a shell.", "Only its likeliest places were calculated, so a lower one may have been missed. Only the nearest neighbours are listed, so longer bonds may be left out. HSE06 often makes so wide a gap too narrow, by a few tenths of an eV or, in the widest, by over 2 eV, so levels may lie further from one edge or both than is given, and one just inside the true gap may be missed. The edges' error also passes into the formation energies of charged states, and of those with a shallow or localised carrier.", "The remaining notes are on the crystal's structure and ground state.", "r²SCAN puts Cu's and Ag's filled d levels too high, so such a compound's gap is typically 0.8 to 1.5 eV too narrow, and can close.", "With spin–orbit coupling a gap in r²SCAN is usually too narrow, so it needn't be nearer the real one than the gap without."], "caution": "The crystal's structure or ground state is in some doubt; see the notes after the results.", "structure": {"cell": {"a": 8.19, "b": 8.168, "c": 11.74}, "sites": [["Ag", "2a", 0, 0, 0], ["Ag", "2b", 0.5, 0, 0.028], ["I", "2a", 0, 0, 0.5731], ["I", "2b", 0.5, 0, 0.4507], ["I", "4c", 0.2542, 0.2192, 0.8221], ["I", "4c", 0.2717, 0.7445, 0.705], ["O", "4c", 0.0526, 0.1655, 0.67], ["O", "4c", 0.079, 0.2454, 0.4124], ["O", "4c", 0.2348, 0.5689, 0.6152], ["O", "4c", 0.2336, 0.5903, 0.0877], ["O", "4c", 0.2755, 0.0031, 0.8461], ["O", "4c", 0.3331, 0.5445, 0.8531], ["O", "4c", 0.4188, 0.2387, 0.4379], ["O", "4c", 0.4876, 0.7382, 0.1822]], "relaxed_in": "r²SCAN", "starting_structure": "a measured one from the Crystallography Open Database"}, "values": {"host_band_gap_eV": 3.73, "stable_charges": [1, -1], "transition_levels": [{"charges": "+1/-1", "above_valence_band_eV": 2.06, "below_conduction_band_eV": 1.67}], "formation_energy_with_fermi_level_at_valence_band_top_eV": {"+1": -0.49, "-1": 3.63}, "formation_energy_with_fermi_level_in_mid_gap_eV": 1.37, "growth_for_these_energies": {"chemical_potentials_from_elements_at_0_K_eV": {"Ag": -0.8}, "in_equilibrium_with": ["solid AgIO₃ from the Materials Project"]}}, "ground_state": {"method": "r²SCAN", "program": "our DFT code", "energy_above_hull_meV_per_atom": 0, "magnetic_order": "none"}, "notes_on_the_results": {"notes": ["Aligned by the mean electrostatic potential, HSE06's valence-band top lies 0.85 eV below r²SCAN's, and its conduction-band bottom 0.33 eV above r²SCAN's, whose gap is 2.55 eV with the supercell's settings. These values leave out spin–orbit coupling, which narrows the ground state's gap by 0.22 eV. Unless it is said below, a deep level stays put while those edges move, so its depth changes by that edge's shift.", "The level (+1/−1) takes more than one electron at once (negative U), and there the charge 0 lies 0.37 eV higher with its electron self-trapped (and its self-interaction taken out).", "At a charge of +1, it has 4 O at 2.22 to 2.42 Å. At a charge of −1, it has 2 O at 2.16 Å, and one O atom has moved 1.4 Å towards it.", "By these energies the crystal can't form from I₂ and O₂ at 1000 K and 1 bar (−1.06 eV for I and −1.10 eV for O), so the growth that needs the least of those gases is taken, whether or not it is the best. From its element at 0 K, whatever else that would form, it costs 0.80 eV less.", "The following capture's numbers are only for information, and aren't settled, since one of its two states is never stable. At a charge of 0 the defect can capture a hole from the valence-band top, which frees 2.43 eV. The atoms then move, by 7.0 amu^½ Å in mass-weighted distance, and give 1.58 eV to phonons, so the emission peaks at 0.85 eV. Of that relaxation, 0.26 eV is the correction for the cell's size, mostly for the ions' polarisation beyond it. The motion and its forces are only those within the cell. By the forces that set off that motion, the phonons' mean energy is 33 meV, and so the Huang–Rhys factor is 47. That makes the band 0.54 eV wide at half its height in the cold, and 0.72 eV at 300 K. The two states' parabolas cross 0.12 eV up, which is the classical barrier to capture without light. Any error in HSE06's gap passes into these energies. This capture is at the level (+1/0), 2.43 eV above the valence-band top and 1.30 eV below the conduction-band bottom. That isn't among the levels above, since the state at a charge of 0 misses being stable by 0.37 eV where it comes nearest. In that state the electron traps itself. 39% of its orbital is on one I, with 27% in all on two O nearby. The I's 4 bonds to O, of 1.81 to 2.05 Å, change by between −0.05 and +0.48 Å. The I moves 0.19 Å relative to those neighbours. Two other bonds of 2.04 to 2.44 Å, each between one I and one O, shorten by between 0.17 and 0.51 Å.", "With the Fermi level at the valence-band top, the formation energy is 1.94 eV at a charge of 0. By these runs that charge is never stable.", "With the Fermi level less than 0.49 eV above the valence-band top, or less than 0.10 eV below the conduction-band bottom, its energy is below zero, so it would form until it had pushed the Fermi level back.", "The remaining notes are on the crystal's structure and ground state.", "The ground state's band edges weren't searched for again with spin–orbit coupling, so its gap with that may be too wide."], "on_the_method": {"known_error": "This sort of defect wasn't checked systematically, but donors' levels deeper than 0.1 eV were 0.4 eV from measured ones on average, and anion vacancies' 0.6 eV; formation energies were 0.5 eV off for Schottky and Frenkel pairs, nearly all in halides, and a like calculation of neutral oxygen vacancies was 0.8 eV off."}}, "run_times": {"this_property": ["Our DFT code, r²SCAN single point (48 atoms, 18 k-points): 40 s on 4 vCPUs (AMD EPYC).", "Our DFT code, HSE06 single point with band energies (48 atoms, 18 k-points, bands at 2 k-points): 9.1 min on 32 vCPUs (AMD EPYC).", "Our DFT code, r²SCAN single point with band energies (48 atoms, 24 k-points, bands at 4 k-points): 23 s on 16 vCPUs (AMD EPYC).", "Our DFT code, r²SCAN DFPT Γ-point phonons, permittivity and Born charges with their ground state (48 atoms, 24 k-points, further k-points of its own for the field's response): 8.5 min on 16 vCPUs (AMD EPYC).", "pydefect, finite-size charge corrections, 18 runs: 2 to 7 s each on 4 vCPUs, summing to 51 s.", "Its runs, timed or not, include those on the perfect crystal, and any on an element, but not those behind its hull of competing phases."]}}